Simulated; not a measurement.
{"formula": "MnFePd6", "space_group": "P4/mmm", "property": "optical response and colour of a metal", "method": {"name": "r²SCAN", "program": "dft", "known_error": "In our tests on 21 metals, its reflectance near 633 nm missed the measured one by 4 percentage points in the median, but by 19 to 28 in copper, TiN and AuAl₂, and in an earlier test by 38 in VN."}, "notes": ["The spectrum is that of independent particles, without local fields or spin–orbit coupling. The free electrons' damping isn't calculated, but taken as 0.1 eV. The transitions between bands are smeared by 0.1 eV, and their lifetimes, which would smooth peaks and dips, are left out.", "A reflectance is a flat surface's at normal incidence, and the colour is that of its mirror reflection in daylight. They and ε are means over polarisations. The film is free-standing and has that mean ε, and the sunlight is AM1.5G. The sphere is far smaller than the wavelength, and a value for a range is a mean over photon energy. The dip is the lowest clear local minimum from 390 to 750 nm, and its place is only rough.", "These are the figures of the magnetic order that is given, and can change much with that order. The plasma energy and colour can be far off if the moments are false.", "The lowest plasmon is taken as the first energy at which ε₁ rises through zero with an ε₂ under 2, or under 5 if that zero is sharp. The strongest peak of energy loss can lie far higher.", "The remaining notes are on the crystal's structure and ground state.", "r²SCAN can give a metal moments that are too large, or that the real one lacks, and can choose the wrong order."], "values": {"unscreened_plasma_energy_of_free_electrons_eV": 5.66, "least_unscreened_plasma_energy_over_polarisations_eV": 5.52, "polarisation_of_plasmon_and_onset": "none, as they are those of the mean ε", "lowest_plasmon_eV": 7.77, "interband_onset_eV": null, "reflectance_percent": {"450 nm": 63, "550 nm": 58, "633 nm": 61, "650 nm": 63}, "permittivity_at_633_nm": {"ε1": -7.1, "ε2": 20}, "dip_in_reflectance": {"wavelength_nm": 570, "reflectance_percent": 56}, "interband_ε2": {"0.5 eV": 24, "0.75 eV": 34, "1 eV": 41, "1.25 eV": 42, "1.5 eV": 38, "2 eV": 19, "3 eV": 15, "5 eV": 5.2}, "plasmonic_quality_−ε1/ε2_at_633_nm": 0.36, "colour_CIELAB": {"L*": 81, "a*": 2, "b*": -4, "C*": 4}, "sunlight_absorbed_by_an_opaque_piece_percent": 34, "daylight_through_a_10_nm_film_percent": 20, "width_of_hyperbolic_range_eV": 0.0, "absorption_of_a_small_sphere_in_water_um2_per_um3": {"400 to 700 nm": 13, "700 to 1350 nm": 3.7}, "mean_interband_ε2_from_800_to_2500_nm": 37}, "structure": {"cell": {"a": 3.88, "c": 7.751}, "sites": [["Mn", "1a", 0, 0, 0], ["Fe", "1b", 0, 0, 0.5], ["Pd", "1c", 0.5, 0.5, 0], ["Pd", "1d", 0.5, 0.5, 0.5], ["Pd", "4i", 0, 0.5, 0.2548]], "relaxed_in": "r²SCAN", "starting_structure": "a calculated one from the Materials Project"}, "ground_state": {"method": "r²SCAN", "program": "dft", "energy_above_hull_meV_per_atom": 0, "magnetic_order": "ferromagnetic"}, "notes_on_the_results": {"notes": ["The free electrons' plasma energy is 5.66 eV (5.7 across c and 5.5 along c). With the transitions between bands, the lowest plasmon lies at 7.77 eV, where the mean ε₁ rises through zero and ε₂, with the free electrons' part, is 1.9. By axis, the lowest plasmons are: 7.77 eV across c and 7.75 eV (a zero at 1.17 eV is too damped) along c.", "Up to 8 eV, the mean ε₂ of the transitions between bands has a local peak of 43 at 1.3 eV. It is already over 1 at 0.3 eV, the lowest energy that is looked at, so no onset is given. A clear window, in which it stays under 1 just above the plasmon, is looked for only where the plasmon lies under 5 eV.", "The absorption of a small sphere of it in water has no strong, clear peak between 0.5 and 5 eV, but rises to 102 μm² per μm³ by 5 eV. The sphere's plasmon needs ε₁ near −3.5 and a small ε₂.", "From 1.17 eV to 1.37 eV, ε₁ is negative for one polarisation and positive for another. But to count as hyperbolic it has to be larger in size than ε₂ in both, and no such range is 0.05 eV wide. Within that stretch it comes nearest at 1.28 eV, where ε is −6.7 + 45i across c and 4.8 + 41i along c."]}, "run_times": {"this_property": ["r²SCAN single point with independent-particle optics (8 atoms, 810 k-points, 405-point k-mesh for the optics, 153 bands, k·p interpolation between the k-points, spin-polarised): 4.8 min on 4 vCPUs (AMD EPYC)."]}}